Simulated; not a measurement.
{"formula": "Sr5Cr3O12F", "space_group": "P2_1", "property": "Bader charges", "method": {"name": "r²SCAN+U (U = 1 eV on Cr), with Bader's analysis of the density", "program": "our DFT code", "known_error": "In our tests on over 100 crystals, our DFT code's and VASP's mean charges of an element differed by 0.01 e in the median, and by about 0.3 e at most, in perchlorates, where our DFT code's match a calculation with all the electrons."}, "notes": ["A Bader charge is not an oxidation state: in a salt it's usually smaller, and in an alloy it also counts how the atoms share the space.", "Our own script averages the atoms' charges, and gives any maximum of the density on a bond between two like atoms of a non-metal or metalloid to those atoms.", "The remaining notes are on the crystal's structure and ground state.", "r²SCAN+U can choose the wrong magnetic order, or give one to a crystal that really has none.", "With a U, an order of the d orbitals can distort a crystal far more than it really does."], "caution": "The crystal's structure or ground state is in some doubt; see the notes after the results.", "structure": {"cell": {"a": 9.952, "b": 7.437, "c": 9.953, "beta": 119.99}, "sites": [["Sr", "2a", 0.0095, 0, 0.2598], ["Sr", "2a", 0.2407, 0.9968, 0.75], ["Sr", "2a", 0.2496, 0.4976, 0.5096], ["Sr", "2a", 0.3331, 0.749, 0.1686], ["Sr", "2a", 0.3337, 0.249, 0.1654], ["Cr", "2a", 0.0304, 0.5003, 0.1309], ["Cr", "2a", 0.3689, 0.4964, 0.8992], ["Cr", "2a", 0.3996, 0.9969, 0.5305], ["O", "2a", 0.0891, 0.3171, 0.2475], ["O", "2a", 0.0942, 0.6829, 0.2478], ["O", "2a", 0.1282, 0.5014, 0.0312], ["O", "2a", 0.1662, 0.9958, 0.9793], ["O", "2a", 0.2507, 0.6781, 0.8367], ["O", "2a", 0.2535, 0.3128, 0.8497], ["O", "2a", 0.3131, 0.0011, 0.3339], ["O", "2a", 0.34, 0.1792, 0.5887], ["O", "2a", 0.3483, 0.8134, 0.5947], ["O", "2a", 0.403, 0.4975, 0.3722], ["O", "2a", 0.4685, 0.5004, 0.0966], ["O", "2a", 0.4796, 0.4977, 0.8133], ["F", "2a", 0.0004, 0.9926, 0.5002]], "relaxed_in": "r²SCAN+U (U = 1 eV on Cr)", "starting_structure": "a calculated one from the Materials Project"}, "values": {"mean_charges_e": {"Sr": 1.67, "Cr": 2.07, "O": -1.14, "F": -0.87}, "mean_basin_volumes_Å3": {"Sr": 16.9, "Cr": 7.6, "O": 16.0, "F": 19.2}}, "ground_state": {"method": "r²SCAN+U", "program": "our DFT code", "energy_above_hull_meV_per_atom": 0, "magnetic_order": "ferromagnetic", "kind_of_order_is_decided_in_this_method": false}, "notes_on_the_results": {"notes": ["The remaining notes are on the crystal's structure and ground state.", "The crystal's structure is within 0.1 Å of space group P6_3.", "The crystal's relaxation began in space group P6_3/m with 42 atoms in the primitive cell, and didn't keep that symmetry.", "The magnetic order is undecided, since the lowest states are too close to rank with confidence.", "The gap depends on the order: in r²SCAN+U and on the same k-points, another state, with opposed spins and no net moment, has a gap that is 0.07 eV wider.", "In our tests on oxides of tetravalent or pentavalent Cr, so narrow a gap in r²SCAN with a U was typically a quarter of HSE06's. So it may be several times too narrow, though the only one that we could set against measurement was too wide."]}, "run_times": {"this_property": ["Our DFT code, r²SCAN+U single point with Bader charges (42 atoms, 72 k-points, spin-polarised): 2.9 min on 16 vCPUs (AMD EPYC)."]}}